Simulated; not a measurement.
{"formula": "Sr12MgAg5", "space_group": "Immm", "property": "electric field gradients and quadrupole couplings", "method": {"name": "r²SCAN", "program": "dft", "known_error": "In our tests on 74 crystals, none a known magnet or with a U, 83 quadrupole couplings lay typically 10% from the measured ones, but small ones can be far off, and in four salts with nearly degenerate d orbitals Fe's Mössbauer splittings were mostly 1.6 to 3 times too large."}, "notes": ["The gradients are those of the magnetic state, whose order, uneven filling of the orbitals or slight distortion can give a site a gradient or an asymmetry that the structure's symmetry forbids.", "The remaining notes are on the crystal's structure and ground state.", "r²SCAN can give a metal moments that are too large, or that the real one lacks, and can choose the wrong order."], "caution": "Some of these results are doubtful; see the notes after them.", "structure": {"cell": {"a": 10.722, "b": 11.084, "c": 11.928}, "sites": [["Sr", "8l", 0, 0.1903, 0.2715], ["Sr", "8m", 0.3049, 0, 0.1719], ["Sr", "8n", 0.2146, 0.3192, 0], ["Mg", "2a", 0, 0, 0], ["Ag", "2c", 0.5, 0.5, 0], ["Ag", "4h", 0, 0.3608, 0.5], ["Ag", "4j", 0.5, 0, 0.3804]], "relaxed_in": "r²SCAN", "starting_structure": "a calculated one from the Alexandria database"}, "values": {"sites": null}, "ground_state": {"method": "r²SCAN", "program": "dft", "energy_above_hull_meV_per_atom": 20, "magnetic_order": "ferromagnetic"}, "notes_on_the_results": {"notes": ["The gradients are for atoms at rest. Vzz is the tensor's principal value of largest size, in 10²¹ V/m², and η its asymmetry. C_Q is the size of eQVzz/h, for ²⁵Mg, which has spin 5/2 and Q = +199 mb (Stone, IAEA, INDC(NDS)-0833, 2021). A site's number counts its element's sites in the structure's order. None is given as a value, since a gradient at Mg didn't settle.", "The gradient at Mg didn't settle, since its Vzz of about +0.29 changes by 0.11 on a coarser mesh of k-points.", "Vzz at other sites: Sr1 +2.13, Sr2 −1.58, Sr3 −2.02, Ag1 −4.26 (with η = 0.83, so of unsure sign), Ag2 +3.39, Ag3 +4.84.", "At another element's site that isn't called unsure, a coarser mesh of k-points may change the gradient by up to a quarter, or by 0.04 × 10²¹ V/m² where it is small."]}, "run_times": {"this_property": ["r²SCAN single point with electric field gradients, 2 runs (18 atoms, spin-polarised): 2.3 min (5×5×5 k-mesh) and 2.4 min (288 k-points) on 16 vCPUs."]}}